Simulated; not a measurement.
{"subject": "Diffusion of one Zr adatom at a close-packed step of Al(100)", "series": ["Adatoms at a close-packed step of Al(100), in which the adatom changes", "Zr adatoms at a close-packed step of metals' fcc (100) faces, in which the substrate's metal changes"], "substrate": "The cell has Al₈₀ and one adatom, in 11.28 × 12.93 Å at 84°, and is 23.8 Å high. It was cut from the fcc crystal (a = 3.990 Å in r²SCAN+rVV10), with close-packed rows along x, and its lowest 40 atoms are held. The slab is the vicinal (9 1 1) face, whose straight steps have no kinks and lie only four or five rows apart. The clean slab was relaxed in each semilocal method, also from one random shake, which found nothing lower by over 0.02 eV. No other reconstruction was tried, whatever the real face does.", "method": {"r²SCAN+rVV10": "Plane-wave PAW in the DFT code, with a cutoff of 450 eV (the middle of a smooth one), 3 × 3 k-points centred on Γ, Gaussian smearing of 0.15 eV extrapolated to zero, and a dipole correction. Spin is collinear, with a free moment. Each site and saddle is converged to 0.03 eV/Å on DFT's own forces, and each saddle's DFT curvature along its path is negative or nearly zero, unless a doubt says otherwise. Forces had an SCF tolerance of 1e-6 eV an atom, which is looser than the default. Each energy had the default, and the program's search for lower electronic states.", "PBEsol": "Converged in the same way at its own lattice constant (+0.6%), with a cutoff of 420 eV. Its points began at r²SCAN+rVV10's, and it had no search of its own for other sites or paths.", "RPBE": "Converged in the same way at its own lattice constant (+1.9%), with a cutoff of 420 eV. Its points began at r²SCAN+rVV10's, and it had no search of its own for other sites or paths.", "search": "The learned potential PET-MAD-S v1.6.0, corrected to this case's 43 r²SCAN+rVV10 points, proposed the structures. From 20 unlike places it found 5 sites and traced 5 paths between sites, and 4 exchanges with one surface atom, of which DFT followed the lowest if it came within about 0.6 eV of the hops. Every energy here is DFT's, but which sites a saddle joins, and the stability of each point in other directions, rest on that corrected potential.", "left_out": "The energies have no zero-point or thermal part, and no spin–orbit coupling. The cell is neutral, and the surface has no defects but those named."}, "known_errors": ["Against 5 measured barriers along steps, r²SCAN+rVV10's median error is 35% (0.27 eV), and against 10 measured Ehrlich–Schwoebel barriers it is 0.15 eV (120% of their mean size), with 0.68 eV the worst. PBEsol's are 39% and 136%, and RPBE's 30% and 98%. Always guessing the median measured value would err by 18% and 0.05 eV (44%), so both miss our marks. It was noticed afterwards that one measured descent probably counts from a trap at the step's brink. Counted so, r²SCAN+rVV10's median error falls to 0.10 eV (85%), which still misses. Real steps have kinks, at which descent can be easier. On flat faces, mostly of metals, r²SCAN+rVV10's barriers have a median error of 26% against 87 measurements, which misses our mark of 20%.", "Against 26 measured adsorption energies of metal atoms, nearly all on metals, r²SCAN+rVV10's median error is 26% (0.53 eV; always guessing the measured median gives 15%), and it binds too strongly in 21. That misses our mark of 10%.", "A harder search from other starts, begun on another potential, was made for 7 random cases of this sort (1 slower one had not ended, and may do worse). It changed none of 27 barriers by over 0.03 eV, and 1 more had a value in only one of the searches. Rearranged structures are only met by chance, and it met one over 0.1 eV below the usual search's lowest in none of those cases.", "In 4 random cases at steps, one more layer with a finer k-mesh and more vacuum changed barriers by a mean of 0.02 eV (4% of their mean size) and at most 0.05 eV, and adsorption energies by a mean of 0.01 eV (1% or less of their mean size) and at most 0.01 eV. It changed one case's Ehrlich–Schwoebel barriers by more, from +0.09 to -0.06 eV by a hop, and from -0.07 to -0.16 by exchange. Wider terraces weren't tried. "], "meanings": "An adsorption energy is from the clean slab and the free atom, and is negative where the atom binds. The terrace's hop runs along the step, between the first and second rows behind the edge's own. A barrier for descending counts from the lowest site at the brink, or from the terrace's if the brink has none. An Ehrlich–Schwoebel barrier is the descent's saddle less that of the terrace's hop. In an exchange the adatom takes the place of an atom of the edge, and pushes it out to the step's foot. Exchange on the terrace and along the foot isn't covered, though on some (100) faces it is the terrace's easier move.", "doubts": ["Some of these results are doubtful; see the notes after them."], "energies_eV": {"barrier for hopping along the step's foot": {"r²SCAN+rVV10": 0.225, "PBEsol": 0.199, "RPBE": 0.192}, "barrier for descending by a hop": {"r²SCAN+rVV10": 1.755, "PBEsol": 1.719, "RPBE": 1.597}, "barrier for descending by exchange": {"r²SCAN+rVV10": 0.136, "PBEsol": 0.067, "RPBE": 0.082}, "adsorption energy at the step's foot": {"r²SCAN+rVV10": -5.129, "PBEsol": -5.878, "RPBE": -4.891}, "adsorption energy in the rearranged structure": {"r²SCAN+rVV10": -6.484}}, "not_found": ["r²SCAN+rVV10 has no barrier for hopping on the terrace, as its search found no stable site or no path for that."], "agreement_between_methods": ["The barrier for hopping along the step's foot spans 0.033 eV among these 3 methods, or 16% of their mean size.", "The adsorption energy at the step's foot spans 0.987 eV among these 3 methods, or 19% of their mean size.", "Of descent by a hop and descent by exchange, descent by exchange is lower in r²SCAN+rVV10, PBEsol and RPBE.", "They agree on the sign of each energy that more than one of them gives."], "sites_and_saddles_in_r²SCAN+rVV10": {"site at the brink": {"nearest_neighbours_A": "2 Al at 2.71, 2 Al at 2.72", "distance_beyond_the_edge's_row_A": -1.3, "height_over_the_edge's_row_A": 1.67, "most_displaced_atom_of_the_slab": "Al, by 0.21 Å", "adatom's_Hirshfeld_moment_muB": 0.0, "change_in_the_work_function_eV": -0.81, "atoms_around_the_adatom_A": "Zr 0.00 0.00 0.00; Al -1.51 1.72 -1.45; Al 1.52 1.71 -1.45; Al -1.53 -1.25 -1.86; Al 1.52 -1.26 -1.87; Al 0.00 0.52 -3.50"}, "saddle of the descent by a hop": {"nearest_neighbours_A": "2 Al at 2.61", "distance_beyond_the_edge's_row_A": 0.63, "height_over_the_edge's_row_A": 1.66, "most_displaced_atom_of_the_slab": "Al, by 0.55 Å", "adatom's_Hirshfeld_moment_muB": 1.63, "cell's_moment_muB": 1.83, "change_in_the_work_function_eV": -0.82, "adatom's_rough_share_of_the_motion_along_the_path": 0.81, "atoms_around_the_adatom_A": "Zr 0.00 0.00 0.00; Al 1.82 -0.38 -1.84; Al -1.82 -0.39 -1.84; Al -0.01 1.46 -2.79; Al 1.39 -3.06 -2.07; Al -1.40 -3.07 -2.08; Al 0.00 -1.30 -3.86"}, "saddle of the descent by exchange": {"nearest_neighbours_A": "1 Al at 2.65, 1 Al at 2.66, 1 Al at 2.72, 1 Al at 2.77, 1 Al at 3.01", "distance_beyond_the_edge's_row_A": -1.19, "height_over_the_edge's_row_A": 1.23, "most_displaced_atom_of_the_slab": "Al, by 0.87 Å", "adatom's_Hirshfeld_moment_muB": 0.0, "change_in_the_work_function_eV": -0.56, "adatom's_rough_share_of_the_motion_along_the_path": 0.33, "atoms_around_the_adatom_A": "Zr 0.00 0.00 0.00; Al -1.12 2.22 -0.94; Al -1.18 -1.86 -1.49; Al 2.04 1.51 -0.98; Al 1.96 -1.41 -1.36; Al 0.42 0.34 -2.97; Al -2.30 0.39 -3.07; Al -3.76 1.48 -0.99"}, "site at the step's foot": {"nearest_neighbours_A": "1 Al at 2.67, 1 Al at 2.78, 1 Al at 2.85, 1 Al at 2.88, 1 Al at 3.09, 1 Al at 3.13", "distance_beyond_the_edge's_row_A": 2.58, "height_over_the_edge's_row_A": 0.08, "most_displaced_atom_of_the_slab": "Al, by 0.33 Å", "adatom's_Hirshfeld_moment_muB": 0.0, "change_in_the_work_function_eV": -0.44, "atoms_around_the_adatom_A": "Zr 0.00 0.00 0.00; Al -0.94 -0.73 -2.38; Al 0.67 -2.66 -0.43; Al -0.98 2.06 -1.72; Al 1.89 -0.77 -2.03; Al 1.80 1.95 -1.59; Al -2.14 -2.25 -0.44; Al 0.51 1.02 -3.98"}, "saddle along the step's foot": {"nearest_neighbours_A": "1 Al at 2.61, 1 Al at 2.82, 1 Al at 2.83, 1 Al at 2.84", "distance_beyond_the_edge's_row_A": 2.52, "height_over_the_edge's_row_A": 0.12, "most_displaced_atom_of_the_slab": "Al, by 0.40 Å", "adatom's_Hirshfeld_moment_muB": 0.0, "change_in_the_work_function_eV": -0.45, "adatom's_rough_share_of_the_motion_along_the_path": 0.7, "atoms_around_the_adatom_A": "Zr 0.00 0.00 0.00; Al 0.01 -0.72 -2.51; Al 0.01 2.13 -1.84; Al -1.41 -2.42 -0.46; Al 1.42 -2.42 -0.46; Al -2.74 -0.56 -1.95; Al 2.75 -0.55 -1.94; Al -2.76 2.15 -1.68; Al 2.79 2.17 -1.69"}, "rearranged structure": {"nearest_neighbours_A": "1 Al at 2.86, 1 Al at 2.87, 2 Al at 2.88, 1 Al at 2.90, 1 Al at 2.91, 1 Al at 2.95, 1 Al at 2.96", "distance_beyond_the_edge's_row_A": -0.04, "height_over_the_edge's_row_A": 0.15, "most_displaced_atom_of_the_slab": "Al, by 2.82 Å, with its neighbours 2 Al at 2.72, 1 Al at 2.77, 1 Al at 2.78, 1 Zr at 2.86 Å", "adatom's_Hirshfeld_moment_muB": 0.0, "change_in_the_work_function_eV": -0.12, "atoms_around_the_adatom_A": "Zr 0.00 0.00 0.00; Al -0.02 2.85 0.23; Al 1.38 -0.92 -2.34; Al -1.40 -0.93 -2.33; Al -0.01 -2.82 -0.57; Al 2.89 0.20 -0.13; Al -2.90 0.18 -0.13; Al 1.42 1.82 -1.84; Al -1.44 1.82 -1.84; Al 2.76 -2.55 -0.51; Al -2.79 -2.58 -0.51; Al -0.01 0.85 -4.09"}}, "clean_surface": {"work_function_eV": {"r²SCAN+rVV10": 4.39, "PBEsol": 4.31, "RPBE": 4.2}}, "free_atom": {"moment_muB": {"r²SCAN+rVV10": 4.0, "PBEsol": 4.0, "RPBE": 2.0}, "note": "Each is that method's lowest state, while the real atom has 2 unpaired electrons (by ASE's table)."}, "notes_on_the_results": {"doubts": ["The search met a structure in which the atom has gone beneath the surface, or displaced or reacted with its atoms, and which is 1.35 eV lower in r²SCAN+rVV10. So any barriers are those of a metastable adatom. In r²SCAN+rVV10 that structure is the exchange's end.", "In r²SCAN+rVV10 a path between sites leads down into a rearranged structure, on the corrected potential. It wasn't counted as a hop, so the atom may well sink or react before it hops, and no rates are given."]}, "run_times": ["r²SCAN+rVV10 relaxation of a bulk metal in the DFT code (1 atoms): 7 s on 8 vCPUs (AMD EPYC).", "r²SCAN+rVV10 relaxation of a clean slab (80 atoms): 227 s on 16 vCPUs (Intel Xeon 6975P-C).", "search for sites and paths on the learned potential PET-MAD-S v1.6.0 (81 atoms): 735 s on 8 vCPUs (Intel Xeon).", "r²SCAN+rVV10 single points that steer the search in the DFT code, 6 runs (81 atoms): 13 to 21 s each on one H100.", "search for sites and paths on the learned potential PET-MAD-S v1.6.0, corrected to the DFT points so far, 5 runs (81 atoms): 318 to 1,054 s each on 8 vCPUs (AMD EPYC, Intel Xeon).", "r²SCAN+rVV10 points that settle a minimum, and its search for lower states, in the DFT code, 5 runs (81 atoms): 27 to 32 s each on one H100.", "r²SCAN+rVV10 points that settle a saddle, and its search for lower states, in the DFT code, 6 runs (81 atoms): 49 to 63 s each on one H100.", "r²SCAN+rVV10 single point of a clean slab, with the search for lower states, in the DFT code (80 atoms): 194 s on 16 vCPUs (Intel Xeon).", "r²SCAN+rVV10 states of a free atom in the DFT code (1 atoms): 291 s on 8 vCPUs (AMD EPYC).", "r²SCAN+rVV10 single points for the adatom's vibrations in the DFT code, 4 runs (81 atoms): 21 to 31 s each on one H100.", "PBEsol relaxation of a bulk metal in the DFT code (1 atoms): 5 s on 8 vCPUs (AMD EPYC).", "PBEsol relaxation of a clean slab, 2 runs (80 atoms): 22 to 77 s each on 16 vCPUs (Intel Xeon).", "PBEsol single point of a clean slab, with the search for lower states, in the DFT code (80 atoms): 128 s on 16 vCPUs (Intel Xeon).", "PBEsol states of a free atom in the DFT code (1 atoms): 100 s on 8 vCPUs (AMD EPYC).", "PBEsol points that settle a minimum, and its search for lower states, in the DFT code, 2 runs (81 atoms): 27 to 31 s each on one H100.", "PBEsol points that settle a saddle, and its search for lower states, in the DFT code, 3 runs (81 atoms): 29 to 40 s each on one H100.", "RPBE relaxation of a bulk metal in the DFT code (1 atoms): 6 s on 8 vCPUs (AMD EPYC).", "RPBE relaxation of a clean slab, 2 runs (80 atoms): 27 to 114 s each on 16 vCPUs (Intel Xeon, Intel Xeon 6975P-C).", "RPBE single point of a clean slab, with the search for lower states, in the DFT code (80 atoms): 258 s on 16 vCPUs (AMD EPYC 9755).", "RPBE states of a free atom in the DFT code (1 atoms): 22 s on 8 vCPUs (AMD EPYC).", "RPBE points that settle a minimum, and its search for lower states, in the DFT code, 2 runs (81 atoms): 31 to 40 s each on one H100.", "RPBE points that settle a saddle, and its search for lower states, in the DFT code, 3 runs (81 atoms): 40 to 42 s each on one H100."]}